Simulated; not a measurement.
{"formula": "NaEuSiO4", "space_group": "Pnma", "property": "relaxed structure and formation energy", "method": {"name": "r²SCAN", "program": "dft", "known_error": "On oxides and halides in our tests, it missed measured formation enthalpies by 0.07 eV per atom and volumes by 1% on average. Its competing phases and elements may have used any of our builds. Put on one zero, their energies agreed within 0.13 meV per atom in nine of ten, but about one magnetic run in fifty ended in another state."}, "notes": ["A learned potential took the relaxation's first steps, and DFT finished it. No distortion of lower symmetry was looked for, except any that an order of spins or orbitals brings, so the crystal may be unstable against one.", "The hull is built from a list of measured and predicted phases of these elements, in the same method. Most of those were relaxed by a learned potential and then loosely by DFT, which in a few left the potential's cell as it was.", "A label such as O1 counts that element's sites, in the structure's order.", "r²SCAN puts Eu's filled 4f levels too high, which narrows the gap of a compound of divalent Eu or closes it, and its volume can be 5% too small. It also binds trivalent Eu too weakly, by about 0.6 eV for each Eu atom beyond its usual error, in our test against measurement.", "Beside the open 4f shell of trivalent Ce, Eu or Yb, the gap in r²SCAN usually opens at the 4f levels, and was 4 to 8 times too narrow in our tests on five oxides.", "r²SCAN can choose the wrong magnetic order, or give one to a crystal that really has none."], "caution": "Some of these results are doubtful; see the notes after them.", "structure": {"cell": {"a": 11.26, "b": 6.59, "c": 5.122}, "sites": [["Na", "4a", 0, 0, 0], ["Eu", "4c", 0.2193, 0.25, 0.4859], ["Si", "4c", 0.404, 0.25, 0.9319], ["O", "4c", 0.0396, 0.25, 0.6778], ["O", "4c", 0.3942, 0.25, 0.2468], ["O", "8d", 0.1662, 0.5559, 0.2961]], "relaxed_in": "r²SCAN", "before_relaxation": {"source": "a guess, made by putting other elements into another crystal's structure, and relaxing or resizing it with learned potentials", "space_group": "Pnma", "cell": {"a": 11.286, "b": 6.52, "c": 5.176}, "sites": [["Na", "4a", 0, 0, 0], ["Eu", "4c", 0.2192, 0.25, 0.4896], ["Si", "4c", 0.4037, 0.25, 0.9297], ["O", "4c", 0.0391, 0.25, 0.6783], ["O", "4c", 0.3917, 0.25, 0.2411], ["O", "8d", 0.1659, 0.5546, 0.2918]]}}, "values": {"formation_energy_eV_per_atom": -2.937, "energy_above_hull_meV_per_atom": 0, "cohesive_energy_eV_per_atom": 5.69, "band_gap_eV": 0.48, "gap_is_direct": true, "least_direct_gap_eV": 0.48, "density_g_per_cm3": 4.67, "volume_Å3_per_atom": 13.57, "magnetic_order": "ferromagnetic", "kind_of_order_is_decided_in_this_method": true, "net_moment_μB_per_formula_unit": 6.0, "dimensions_of_bonding": 3, "is_polar": false, "nearest_neighbours_Å": {"Si–O": 1.62, "Eu–O": 2.25, "Na–O": 2.37}, "neighbours": {"Na": "6 O (2 at 2.37, 2 at 2.41 and 2 at 2.44 Å)", "Eu": "6 O (1 at 2.25, 3 at 2.32 and 2 at 2.41 Å)", "Si": "4 O (1 at 1.62, 1 at 1.63 and 2 at 1.66 Å) [SiO₄ tetrahedron, angles 101 to 114°]", "O1": "1 Si at 1.63 Å, 1 Eu at 2.25 Å and 2 Na at 2.37 Å", "O2": "1 Si at 1.62 Å, 1 Eu at 2.32 Å and 2 Na at 2.41 Å", "O3": "1 Si at 1.66 Å, 2 Eu at 2.32 and 2.41 Å and 1 Na at 2.44 Å"}, "shortest_distances_of_other_pairs_Å": {"Na–Si": 2.96, "Eu–Si": 3.09, "Na–Na": 3.29, "Na–Eu": 3.57}, "lowest_mixture_of_other_formulas": [{"formula": "Eu5Si3O13", "space_group": "P6_3/m", "share_of_atoms": 0.5, "formation_energy_eV_per_atom": -3.287, "structure_is_from": "the Materials Project"}, {"formula": "Na2SiO3", "space_group": "Cmc2_1", "share_of_atoms": 0.429, "formation_energy_eV_per_atom": -2.555, "structure_is_from": "the Materials Project"}, {"formula": "EuO2", "space_group": "C2/m", "share_of_atoms": 0.071, "formation_energy_eV_per_atom": -2.653, "structure_is_by_analogy": true}], "energy_above_that_mixture_meV_per_atom": -9}, "notes_on_the_results": {"notes": ["Through its 6 O, Na shares edges with 2 Na, 2 Eu and 2 Si, and corners with 4 Eu and 2 Si. Through its 6 O, Eu shares edges with 2 Na and 1 Si, and corners with 4 Na, 4 Eu (Eu–O–Eu 127°) and 4 Si. Through its 4 O, Si shares edges with 2 Na and 1 Eu, and corners with 2 Na and 4 Eu.", "The formation energy is relative to bcc Na, distorted bcc Eu (antiferromagnetic in r²SCAN), diamond Si and O₂ molecules.", "Learned potentials relaxed some other structures of this formula and put them higher, and DFT didn't calculate them, so one may still be lower. The nearest is in space group I4/m, and is estimated to lie about 40 meV per atom higher.", "The relaxed crystal is itself among the listed phases, one built by analogy with a form of NaYSiO₄.", "Its Eu has a moment of about 6 μB, which marks it as trivalent, or nearly so. The real trivalent ion has no moment in its ground state, since its orbital moment, which is left out here, cancels its spin. r²SCAN also puts its one empty majority-spin 4f level at or just above the Fermi level, which closes any real gap or makes it far too narrow.", "The band gap is direct, at Γ. Both edges of the gap belong to the majority spin."]}, "run_times": {"relaxation_and_ground_state": ["The learned potential PET-OMat, first guess at the structure, which DFT may not use (28 atoms): 10 s on 4 vCPUs (AMD EPYC).", "r²SCAN single point (28 atoms, 24 k-points, spin-polarised): 41 s on 4 vCPUs (Intel Xeon).", "r²SCAN single point, 24 runs (spin-polarised): from 10 s (28 atoms, 64 k-points, light settings) to 1.9 min (28 atoms, 128 k-points) on 16 vCPUs, summing to 17 min.", "r²SCAN relaxation (28 atoms, 48 k-points, spin-polarised, 7 steps): 54 s on 16 vCPUs (Intel Xeon).", "r²SCAN single point with band energies, 2 runs (28 atoms, 128 k-points, spin-polarised): 30 s (bands at 85 k-points) and 66 s (bands at 4 k-points) on 16 vCPUs.", "Together these used 5.4 vCPU-hours."]}}